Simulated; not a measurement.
{"formula": "Fe5Al8", "space_group": "I-43m", "property": "pair of antisites", "of": {"defect": "Al and Fe on each other's sites", "charge": 0}, "method": {"name": "r²SCAN supercell, relaxed in a fixed cell", "program": "dft", "known_error": "It wasn't checked against measurement; in our tests larger cells changed it by up to 0.52 eV, and may change it by more where the two atoms aren't neighbours or leave their sites."}, "notes": ["Two nearby atoms of unlike elements, from among Al and Fe, were exchanged in an antiferromagnetic supercell of 104 atoms that repeats every 12.5 Å, and all atoms were relaxed in the fixed cell.", "An element's sites are numbered in the order in which the structure lists them.", "The remaining notes are on the crystal's structure and ground state.", "r²SCAN puts the magnetic metals Cr, Fe and Co too low in energy beside many of their compounds, so one that has been made can seem unstable, most of all where that element is among its competing phases.", "r²SCAN can give a metal moments that are too large, or that the real one lacks, and can choose the wrong order."], "values": {"energy_to_exchange_two_nearby_atoms_eV": 0.39}, "structure": {"cell": {"a": 8.81}, "sites": [["Fe", "8c", 0.1688, 0.1688, 0.1688], ["Fe", "12e", 0.3593, 0, 0], ["Al", "8c", 0.3944, 0.3944, 0.3944], ["Al", "24g", 0.1893, 0.1893, 0.4621]], "relaxed_in": "r²SCAN", "starting_structure": "a calculated one from the Materials Project"}, "ground_state": {"method": "r²SCAN", "program": "dft", "energy_above_hull_meV_per_atom": 44, "magnetic_order": "antiferromagnetic"}, "notes_on_the_results": {"notes": ["The cheapest pair is Al1–Fe2 (2.59 Å), whose exchange takes 0.39 eV.", "The mean distance to the atoms that were nearest to each site goes from 2.60 to 2.56 Å with Fe on Al1's site (5 Fe and 7 Al) and from 2.59 to 2.59 Å with Al on Fe2's site (4 Fe and 3 Al).", "The exchanged atoms' moments: Fe +2.5 μB, against +2.4 on its own site. Each is counted in a sphere whose size follows the atom's shortest bond, so part of a change can come from that. It has a net moment of 0.31 μB.", "A learned potential (PET-OMat) gave DFT its first guesses, and found no other low minimum by pushing the atoms around this pair, leaving aside any in which it goes back. Also relaxed: Al2–Fe2 (2.53 Å), 0.03 eV higher; Al2–Fe2 (2.83 Å), 0.38 eV higher; Al2–Fe2 (2.79 Å), 0.38 eV higher; Al1–Fe1 (2.54 Å), 0.53 eV higher; Al2–Fe1 (2.60 Å), 0.79 eV higher. Part of that comparison is only on the relaxation's coarser k-points. A further pair was relaxed only with that potential, which can't rule out Al2–Fe1 (2.54 Å)."]}, "run_times": {"this_property": ["The learned potential PET-OMat, relaxations of a supercell with an antisite pair (104 atoms, 7 defect positions): 47 s on 16 vCPUs (AMD EPYC).", "r²SCAN relaxation in a fixed cell, 7 runs (104 atoms, 16 k-points, spin-polarised): from 2.4 min (4 steps) to 7.0 min (5 steps) on 16 vCPUs, summing to 30 min.", "r²SCAN single point, 8 runs (spin-polarised): from 21 s (52 atoms, 32 k-points) to 8.4 min (104 atoms, 16 k-points) on 16 vCPUs, summing to 22 min.", "r²SCAN single point, 2 runs (104 atoms, 5×5×5 k-mesh, spin-polarised): 6.7 to 6.8 min each on 32 vCPUs (AMD EPYC).", "Together these used 21 vCPU-hours.", "Its runs, timed or not, include those on the perfect crystal."]}}